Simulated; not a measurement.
{"formula": "Cu5Ge4", "space_group": "C2", "property": "relaxed structure and formation energy", "method": {"name": "r²SCAN", "program": "dft", "known_error": "On alloys and other crystals with few anions or none in our tests, it missed measured formation enthalpies by 0.05 eV per atom and volumes by 1.5% on average. Its competing phases and elements may have used any of our builds. Put on one zero, their energies agreed within 0.13 meV per atom in nine of ten, but about one magnetic run in fifty ended in another state."}, "notes": ["A learned potential took the relaxation's first steps, and DFT finished it. No distortion of lower symmetry was looked for, except any that an order of spins or orbitals brings, so the crystal may be unstable against one.", "The hull is built from a list of measured and predicted phases of these elements, in the same method. Most of those were relaxed by a learned potential and then loosely by DFT, which in a few left the potential's cell as it was.", "In our tests the cohesive energies of 22 transition metals missed by 0.4 eV per atom on average, and a compound carries its elements' errors in proportion.", "The states at the Fermi level are averaged over about 0.1 eV.", "A label such as Cu1 counts that element's sites, in the structure's order.", "The formation energy is relative to fcc Cu and diamond Ge."], "structure": {"cell": {"a": 11.808, "b": 6.812, "c": 9.849, "beta": 90.34}, "sites": [["Cu", "2a", 0, 0, 0], ["Cu", "4c", 0.0011, 0.3313, 0.8742], ["Cu", "4c", 0.0031, 0.3363, 0.6228], ["Cu", "4c", 0.1638, 0.8417, 0.874], ["Cu", "4c", 0.1661, 0.8407, 0.623], ["Cu", "4c", 0.1694, 0.8318, 0.378], ["Cu", "4c", 0.166, 0.8374, 0.1262], ["Cu", "4c", 0.1686, 0.1717, 0.7493], ["Ge", "2a", 0, 0.6444, 0], ["Ge", "2b", 0, 0.6679, 0.5], ["Ge", "4c", 0.0096, 0.9905, 0.2673], ["Ge", "4c", 0.1536, 0.4942, 0.2508], ["Ge", "4c", 0.1652, 0.5272, 0.7503], ["Ge", "4c", 0.1677, 0.1711, 0.4819], ["Ge", "4c", 0.178, 0.1805, 0.0153]], "relaxed_in": "r²SCAN", "before_relaxation": {"source": "a guess, made by putting other elements into another crystal's structure, and relaxing or resizing it with learned potentials", "space_group": "C2", "cell": {"a": 11.795, "b": 6.791, "c": 9.845, "beta": 90.48}, "sites": [["Cu", "2a", 0, 0, 0], ["Cu", "4c", 0.0013, 0.3329, 0.8743], ["Cu", "4c", 0.0034, 0.339, 0.6227], ["Cu", "4c", 0.1654, 0.8456, 0.8738], ["Cu", "4c", 0.1657, 0.8464, 0.6227], ["Cu", "4c", 0.1674, 0.8363, 0.3781], ["Cu", "4c", 0.1669, 0.8431, 0.1258], ["Cu", "4c", 0.1702, 0.1767, 0.7463], ["Ge", "2a", 0, 0.645, 0], ["Ge", "2b", 0, 0.671, 0.5], ["Ge", "4c", 0.0091, 0.994, 0.2652], ["Ge", "4c", 0.1515, 0.499, 0.2506], ["Ge", "4c", 0.1647, 0.5327, 0.7489], ["Ge", "4c", 0.168, 0.1765, 0.4805], ["Ge", "4c", 0.178, 0.1846, 0.0131]]}}, "values": {"formation_energy_eV_per_atom": 0.11, "energy_above_hull_meV_per_atom": 110, "cohesive_energy_eV_per_atom": 3.78, "band_gap_eV": 0.0, "states_at_fermi_level_per_eV_per_atom": 0.32, "unenhanced_sommerfeld_coefficient_mJ_per_K2_per_mol_of_atoms": 0.76, "density_g_per_cm3": 7.65, "volume_Å3_per_atom": 14.67, "magnetic_order": "none", "dimensions_of_bonding": 3, "is_polar": true, "nearest_neighbours_Å": {"Cu–Cu": 2.41, "Cu–Ge": 2.42}, "neighbours": {"Cu1 and Cu8": "5 Ge at 2.42 to 2.64 Å and 6 Cu at 2.54 to 2.58 Å", "Cu2, Cu4 and Cu7": "6 Ge at 2.42 to 2.71 Å and 4 Cu at 2.47 to 2.58 Å", "Cu3, Cu5 and Cu6": "3 Cu at 2.41 to 2.58 Å and 6 Ge at 2.43 to 2.69 Å", "Ge1, Ge4, Ge5 and Ge6": "7 Cu at 2.42 to 2.70 Å", "Ge2": "6 Cu (2 at 2.56, 2 at 2.58 and 2 at 2.59 Å)", "Ge3 and Ge7": "8 Cu at 2.42 to 2.71 Å"}, "shortest_distances_of_other_pairs_Å": {"Ge–Ge": 3.07}, "lowest_mixture_of_other_formulas": [{"formula": "Cu", "share_of_atoms": 0.556}, {"formula": "Ge", "share_of_atoms": 0.444}], "energy_above_that_mixture_meV_per_atom": 110}, "notes_on_the_results": {"notes": ["Another structure of this formula, one built by analogy with a form of Cu₅Sn₄, in space group P2_1/c, lies 3 meV per atom below the crystal, which counts as a tie, and has nearly the same volume.", "The relaxed crystal is itself among the listed phases, one built by analogy with a form of Cu₅Sn₄.", "No lower state came from starting with parallel spins."]}, "run_times": {"relaxation_and_ground_state": ["The learned potential PET-MAD, first guess at the structure, which DFT may not use (27 atoms): 11 s on 4 vCPUs (AMD EPYC).", "r²SCAN single point, 5 runs (27 atoms): from 11 s (24 k-points, spin-polarised) to 66 s (240 k-points) on 16 vCPUs, summing to 3.0 min.", "r²SCAN relaxation, 2 runs (27 atoms, 4 steps): 23 s (96 k-points) and 1.8 min (240 k-points) on 16 vCPUs.", "r²SCAN single point with band energies (27 atoms, 120 k-points, bands at 182 k-points): 68 s on 16 vCPUs (AMD EPYC).", "Together these used 1.7 vCPU-hours."]}}